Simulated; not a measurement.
{"formula": "CaZn(CO3)2", "space_group": "R-3", "property": "Seebeck coefficient against doping and temperature", "of": {"carriers": "holes"}, "method": {"name": "Boltzmann equation at a constant relaxation time, on r²SCAN's bands with spin–orbit coupling", "program": "The DFT code and BoltzTraP2 26.3.1"}, "notes": ["BoltzTraP2 interpolated the bands from 337 k-points that symmetry leaves distinct, and misses further points near the edges by about 1 meV.", "Each mass is that of one parabolic band with as many holes and the same conductivity or Seebeck coefficient.", "The values without an axis are for grains of all orientations side by side.", "While one sign of carrier conducts, the coefficient depends on how the relaxation time changes with energy, and not on its length. The second set of values has scattering in proportion to the density of states, which in doped crystals missed measurements by more, nearly always falling short, and sometimes had the wrong sign.", "Doping only moves the Fermi level in the static crystal's bands, which is crude at 10²¹ per cm³. Phonon drag and polarons are left out, and whether the crystal can be so doped or so heated isn't calculated.", "The remaining notes are on the crystal's structure and ground state.", "The gap in r²SCAN is typically 20 to 30% too narrow, by our tests."], "caution": "Some of these results are doubtful; see the notes after them.", "structure": {"cell": {"a": 4.812, "c": 16.017}, "sites": [["Ca", "3a", 0, 0, 0], ["Zn", "3b", 0, 0, 0.5], ["C", "6c", 0, 0, 0.2423], ["O", "18f", 0.0275, 0.2799, 0.2436]], "relaxed_in": "r²SCAN", "starting_structure": "a calculated one from the Materials Project"}, "values": {"net_doping_per_cm3": [1e+18, 1e+19, 1e+20, 1e+21], "seebeck_coefficient_microvolt_per_K": {"300 K": [738, 540, 344, 159], "600 K": [816, 618, 420, 225], "900 K": [855, 657, 459, 262]}, "seebeck_coefficient_with_scattering_by_density_of_states_microvolt_per_K": {"300 K": [677, 479, 283, 108], "600 K": [782, 584, 386, 200], "900 K": [844, 645, 448, 256]}, "seebeck_coefficient_by_axis_microvolt_per_K": {"a": {"300 K": [741, 543, 346, 162], "600 K": [821, 623, 425, 230], "900 K": [861, 663, 465, 268]}, "c": {"300 K": [724, 526, 329, 140], "600 K": [777, 578, 380, 179], "900 K": [800, 602, 403, 202]}}, "conductivity_over_relaxation_time_1e18_per_ohm_m_s": {"300 K": [0.01, 0.1, 1.0, 9.5], "600 K": [0.0079, 0.079, 0.79, 7.5], "900 K": [0.0067, 0.067, 0.67, 6.5]}, "conductivity_over_relaxation_time_by_axis_1e18_per_ohm_m_s": {"a": {"300 K": [0.013, 0.13, 1.3, 12], "600 K": [0.011, 0.11, 1.0, 10], "900 K": [0.0092, 0.092, 0.91, 8.9]}, "c": {"300 K": [0.0044, 0.044, 0.43, 3.8], "600 K": [0.0028, 0.028, 0.27, 2.4], "900 K": [0.0019, 0.019, 0.19, 1.7]}}, "fermi_level_below_the_valence_band_top_eV": {"300 K": [-0.16, -0.1, -0.04, 0.04], "600 K": [-0.38, -0.26, -0.14, -0.01], "900 K": [-0.61, -0.43, -0.26, -0.07]}, "conductivity_mass_in_electron_masses": {"300 K": [2.7, 2.7, 2.8, 3.0], "600 K": [3.5, 3.5, 3.6, 3.8], "900 K": [4.2, 4.2, 4.2, 4.3]}, "seebeck_mass_in_electron_masses": {"300 K": [6.7, 6.7, 6.7, 6.7], "600 K": [6.1, 6.1, 6.1, 5.9], "900 K": [5.5, 5.5, 5.5, 5.4]}, "highest_power_factor_over_relaxation_time_1e10_W_per_m_K2_s": {"300 K": 24, "600 K": 38, "900 K": 44}, "doping_at_that_power_factor_per_cm3": {"300 K": 1e+21, "600 K": 1e+21, "900 K": 1e+21}, "seebeck_coefficient_at_that_power_factor_microvolt_per_K": {"300 K": 159, "600 K": 225, "900 K": 262}, "gap_of_these_bands_eV": 4.8}, "ground_state": {"method": "r²SCAN", "program": "dft", "energy_above_hull_meV_per_atom": 1, "magnetic_order": "none"}, "notes_on_the_results": {"notes": ["The bands have a gap of 4.80 eV, against a gap of 4.80 eV without spin–orbit coupling.", "Within 0.3 eV of their top, the valence bands have maxima at the zone-boundary point k = (0.5, 0, 0.5) (3 valleys). Here k is in the reciprocal axes of the conventional cell. Valleys with a barrier of under 15 meV between them count as one.", "The highest power factor is sought among the dopings of 10¹⁷ to 10²¹ per cm³ that give the coefficient the carriers' own sign, and leave the Fermi level within 0.5 eV of the gap. At 300, 600 and 900 K it is still rising at one of those limits."], "on_the_method": {"known_error": "In our only tests with gaps over 1 eV in r²SCAN, on three oxides and TiCoSb, whose gaps reach 2.2 eV, it fell short of all 14 measured coefficients, typically by a third."}}, "run_times": {"this_property": ["r²SCAN+SOC single point with band energies, 2 runs (10 atoms, 98 k-points): 9 s (bands at 74 k-points) and 28 s (bands at 303 k-points) on 16 vCPUs (AMD EPYC).", "BoltzTraP2, band interpolation and Boltzmann transport (10 atoms, 7 bands, 337 irreducible k-points): 5 s on 4 vCPUs (AMD EPYC).", "BoltzTraP2, band interpolation and search for valleys (10 atoms, 7 bands, 337 irreducible k-points): 3 s on 4 vCPUs (AMD EPYC).", "Together these used 10 vCPU-minutes."]}}